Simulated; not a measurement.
{"formula": "Tl3PmAc2S6", "space_group": "C2/m", "property": "band gap", "method": {"name": "HSE06, without phonons or spin–orbit coupling, but for the values that name the coupling", "program": "our DFT code", "known_error": "In our tests on six semiconductors with 4f electrons in the core, HSE06's gap was narrower than the measured one, mostly an edge of absorption, by 0.35 eV on average and by up to 0.6."}, "notes": ["Real 4f levels can lie within the gap, and absorb light below it.", "Coordinates of k are in the reciprocal axes of the conventional cell.", "The remaining notes are on the crystal's structure and ground state.", "Pm is calculated as trivalent, with its 4f electrons held in the core, so their moment and levels are left out. Its PAW file is pslibrary's, regenerated with an added f projector that was set by agreement with VASP.", "The ground state's values with spin–orbit coupling are our DFT code's without it, plus the changes that VASP finds in r²SCAN, since our DFT code can't add it with our PAW files that hold 4f electrons in the core."], "structure": {"cell": {"a": 7.472, "b": 12.926, "c": 7.764, "beta": 108.64}, "sites": [["Tl", "2a", 0, 0, 0], ["Tl", "4g", 0, 0.3339, 0], ["Pm", "2d", 0, 0.5, 0.5], ["Ac", "4h", 0, 0.1667, 0.5], ["S", "4i", 0.2521, 0, 0.7143], ["S", "8j", 0.2297, 0.3405, 0.7103]], "relaxed_in": "r²SCAN+rVV10", "starting_structure": "a calculated one from the Alexandria database"}, "values": {"band_gap_eV": 2.63, "gap_type": "indirect", "valence_top_at": "zone-boundary point k = (0, 0, 0.5)", "conduction_bottom_at": "zone-boundary point k = (0.5, 0.5, −0.5)", "least_direct_gap_eV": 2.81, "least_direct_gap_at": "zone-boundary point k = (0, 0, 0.5)", "band_gap_with_spin_orbit_eV": 2.59, "least_direct_gap_with_spin_orbit_eV": 2.68}, "ground_state": {"method": "r²SCAN+rVV10", "program": "our DFT code", "energy_above_hull_meV_per_atom": 35, "band_gap_eV": 2.22, "band_gap_with_spin_orbit_eV": 2.18, "magnetic_order_without_4f_moments": "none"}, "notes_on_the_results": {"notes": ["The gap with spin–orbit coupling is HSE06's, less the 0.04 eV that the coupling takes from the gap in VASP's r²SCAN on this structure. That is only an estimate. The least direct gap with it is estimated in the same way. The coupling can't be added in our DFT code, since our PAW files with 4f electrons in the core are only scalar-relativistic."]}, "run_times": {"this_property": ["Our DFT code, HSE06 single point with band energies (12 atoms, 3×3×3 k-mesh, bands at 9 k-points): 4.7 min on 32 vCPUs (Intel Xeon)."]}}